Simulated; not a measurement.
{"formula": "GeHSe", "space_group": "Immm", "property": "band gap", "method": {"name": "HSE06, without phonons or spin–orbit coupling, but for the values that name the coupling", "program": "dft", "known_error": "In our tests on 150 semiconductors to which it gave 1 to 4 eV, HSE06 missed the measured gap by 0.3 eV on average, and was up to about 1 eV too narrow in ionic ones."}, "notes": ["HSE06's band edges were sought on its k-mesh, at points where the ground state's bands lie at or near their edges, and where its own levels pointed to a narrower gap. So a place that symmetry doesn't fix is usually taken from those bands, and is only rough.", "Coordinates of k are in the reciprocal axes of the conventional cell."], "structure": {"cell": {"a": 4.006, "b": 4.035, "c": 15.631}, "sites": [["Ge", "4i", 0, 0, 0.1727], ["H", "4e", 0.4068, 0, 0], ["Se", "4i", 0, 0, 0.3307]], "relaxed_in": "r²SCAN+rVV10", "starting_structure": "a calculated one from the Alexandria database"}, "values": {"band_gap_eV": 1.27, "gap_type": "indirect", "valence_top_at": "near k = (0, 0.39, 1)", "conduction_bottom_at": "near k = (0.4, 0, 1)", "least_direct_gap_eV": 1.34, "least_direct_gap_at": "near k = (0.4, 0, 1)", "band_gap_with_spin_orbit_eV": 1.24}, "ground_state": {"method": "r²SCAN+rVV10", "program": "dft", "energy_above_hull_meV_per_atom": 102, "band_gap_eV": 0.99, "magnetic_order": "none"}, "notes_on_the_results": {"notes": ["The gap with spin–orbit coupling is HSE06's, less the 0.03 eV that the coupling takes from the gap in r²SCAN on this structure."]}, "run_times": {"this_property": ["HSE06 single point with band energies (6 atoms, 147 k-points, bands at 8 k-points): 20 s on 16 vCPUs (Intel Xeon).", "r²SCAN single point, 2 runs (6 atoms): 5 s (64 k-points) and 13 s (320 k-points) on 4 vCPUs (Intel Xeon).", "r²SCAN single point with band energies, 3 runs (6 atoms, 64 k-points): from 8 s (bands at 49 k-points) to 10 s (bands at 92 k-points) on 4 vCPUs (Intel Xeon), summing to 27 s.", "r²SCAN+SOC single point with band energies (6 atoms, 64 k-points, with a search for the band edges over many further k-points): 9 s on 16 vCPUs (Intel Xeon).", "Together these used 11 vCPU-minutes.", "Of these, the runs added for a study of the band edges with spin–orbit coupling (methods run: r²SCAN, r²SCAN+SOC) used 5.4 vCPU-minutes.", "A calculation may also rest on runs that weren't added for it."]}}